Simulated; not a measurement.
{"formula": "Ba2NbO4", "space_group": "P2_1/c", "property": "magnetic ground state among collinear orders", "method": {"name": "r²SCAN", "program": "dft", "known_error": "On insulators without a U in our tests, it told rightly whether a magnet has a net moment or is an antiferromagnet in 124 of 135, missed measured ordered moments by 0.4 μB on average, and gave an order to 9 of 22 that really have none. Its competing phases and elements may have used any of our builds. Put on one zero, their energies agreed within 0.13 meV per atom in nine of ten, but about one magnetic run in fifty ended in another state."}, "notes": ["The moments are spins alone, and a site's is that within a sphere whose radius is about 0.4 of its atom's shortest bond."], "caution": "Some of these results are doubtful; see the notes after them.", "structure": {"cell": {"a": 6.056, "b": 7.525, "c": 12.807, "beta": 117.18}, "sites": [["Ba", "4e", 0.0148, 0.0159, 0.2736], ["Ba", "4e", 0.3352, 0.1784, 0.0865], ["Nb", "4e", 0.3265, 0.6969, 0.0742], ["O", "4e", 0.1093, 0.6723, 0.6103], ["O", "4e", 0.191, 0.7379, 0.4083], ["O", "4e", 0.3579, 0.2088, 0.8818], ["O", "4e", 0.4086, 0.5057, 0.184]], "relaxed_in": "r²SCAN", "starting_structure": "a guess, made by putting other elements into another crystal's structure, and relaxing or resizing it with learned potentials"}, "values": {"magnetic_order": "antiferromagnetic", "kind_of_order_is_decided_in_this_method": false, "net_moment_μB_per_formula_unit": 0.0, "site_moments_μB": {"Nb": [0.14, -0.14]}}, "ground_state": {"method": "r²SCAN", "program": "dft", "energy_above_hull_meV_per_atom": 91}, "notes_on_the_results": {"notes": ["Its moments are too faint for the states to be ranked, so the kind of order isn't decided.", "Another structure of this formula, one from Alexandria in space group I4/mmm, lies 86 meV per atom below the crystal.", "Spins are opposed in all of the Nb–Nb pairs at 4.52 Å and in all at 4.60 Å. The spins form alternating (1 0 −2) layers, 1.9 to 3.4 Å apart.", "This is the lowest state found from 13 collinear starts. With the two compared states relaxed and with the full k-points, this state lies 60 meV per Nb below parallel spins. Most of the moment lies outside the spheres of the atoms that count as magnetic, so these energies aren't couplings between those atoms' spins.", "Where a spin is spread over several atoms, as here, the gap in r²SCAN was typically about half of HSE06's in our tests."]}}